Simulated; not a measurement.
{"formula": "Ag3BiO3", "space_group": "I4_1", "property": "point defect", "of": {"defect": "interstitial H"}, "method": {"name": "HSE06 supercell at one k-point, with the atoms held where r²SCAN left them after a search in PBEsol, and corrected for its size", "program": "VASP 6.6.1, with our DFT code for the band gap and the permittivities, and pydefect 0.10.1 for the correction"}, "notes": ["Charges from +1 to −1 were calculated, in a supercell of 112 atoms whose images lie 11.0 Å apart. There, at one mean-value k-point, away from Γ, VASP relaxed twelve defect structures with PBEsol, and then, with r²SCAN, the best at each charge that the defect held. A relaxation stops, often at its first step in the second functional, once it is predicted to gain under 4 meV more in the first or 8 meV in the second, and that gain is counted. One that runs out of steps may have up to 50 meV left. The size correction (after Kumagai and Oba) uses a static permittivity of 15.0 to 17.0 by axis.", "Only its likeliest places were calculated, so a lower one may have been missed. Only the nearest neighbours are listed, so longer bonds may be left out.", "In such a compound of Bi, HSE06's gap may be too wide as well as too narrow, and the levels' depths err with it.", "The remaining notes are on the crystal's structure and ground state.", "r²SCAN puts Cu's and Ag's filled d levels too high, so such a compound's gap is typically 0.8 to 1.5 eV too narrow, and can close."], "caution": "Some of these results are doubtful; see the notes after them.", "values": {"host_band_gap_eV": 2.62, "stable_charges": null, "transition_levels": [{"charges": "+1/-1", "above_valence_band_eV": null, "below_conduction_band_eV": null}]}, "structure": {"cell": {"a": 14.276, "c": 8.783}, "sites": [["Ag", "8b", 0.0001, 0.2295, 0], ["Ag", "8b", 0.0263, 0.5886, 0.1168], ["Ag", "8b", 0.054, 0.4095, 0.7849], ["Ag", "8b", 0.0595, 0.9169, 0.2253], ["Ag", "8b", 0.1449, 0.1965, 0.7666], ["Ag", "8b", 0.1492, 0.7158, 0.2464], ["Bi", "8b", 0.0986, 0.7783, 0.6299], ["Bi", "8b", 0.0994, 0.2716, 0.3777], ["O", "8b", 0.0376, 0.9075, 0.6637], ["O", "8b", 0.0354, 0.3994, 0.3377], ["O", "8b", 0.0443, 0.2822, 0.6525], ["O", "8b", 0.0429, 0.7945, 0.3617], ["O", "8b", 0.1254, 0.245, 0.1317], ["O", "8b", 0.1277, 0.7558, 0.8762]], "relaxed_in": "r²SCAN", "starting_structure": "a measured one from the Crystallography Open Database"}, "ground_state": {"method": "r²SCAN", "program": "our DFT code", "energy_above_hull_meV_per_atom": 3, "magnetic_order": "none"}, "notes_on_the_results": {"notes": ["VASP then ran HSE06 on three of the defect's structures and on the perfect cell, with the atoms held. Those are the states that were stable in r²SCAN or might become so, and the hybrid hasn't tested any other charge. The valence-band top is the perfect cell's highest level, moved by r²SCAN's step from its k-point to the true top, and the gap of 2.6 eV is HSE06's by our DFT code. These values leave out spin–orbit coupling, which narrows the ground state's gap by 0.08 eV.", "As the Fermi level rises through the gap, the defect's charge seems to go from +1 to −1. (+1/−1) isn't settled: at a charge of 0, the search for a trapped electron found only one that has at most a quarter of its orbital on any one atom, and whose depth this method can't give. Whatever that state's energy, the charges +1 and −1 cross 2.01 eV above the valence-band top and 0.61 eV below the conduction-band bottom, so the donor level is at least that deep. The charge of −1 may not be stable at all, since the state at a charge of 0 may lie lower.", "Counting from the valence-band top, the study from r²SCAN's energies, in the same gap, has (+1/−1) unsettled at 2.03 eV.", "At a charge of +1, it has 1 O at 0.97 Å. At a charge of −1, it has 1 O at 0.99 Å, and 2 Ag atoms have moved 0.7 to 0.8 Å off their sites.", "In r²SCAN the lowest state at a charge of −1 came from the proton's own structure, and lies 0.20 eV below the best from the other starting structures. From +1 to that state the H stays bonded to O, and one Ag–Ag bond lengthens from 2.97 to 3.70 Å."], "on_the_method": {"known_error": "This sort of defect wasn't checked systematically, but donors' levels deeper than 0.1 eV were 0.3 eV from measured ones on average, and anion vacancies' 0.5 eV."}}, "run_times": {"this_property": ["Our DFT code, HSE06 single point with band energies (56 atoms, 2×2×2 k-mesh, bands at 2 k-points): 8.8 min on 32 vCPUs (Intel Xeon).", "Our DFT code, r²SCAN single point with band energies (56 atoms, 24 k-points, bands at 4 k-points): 39 s on 16 vCPUs (Intel Xeon).", "Our DFT code, r²SCAN DFPT Γ-point phonons, permittivity and Born charges with their ground state (56 atoms, 3×3×3 k-mesh, further k-points of its own for the field's response): 21 min on 16 vCPUs (Intel Xeon).", "pydefect, finite-size charge corrections, 22 runs: 2 to 3 s each on 4 vCPUs (AMD EPYC), summing to 51 s.", "Its runs, timed or not, include those on the perfect crystal, and the semilocal search for the defect's structures."]}}